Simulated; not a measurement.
{"material": "amorphous Ta₇₁Al₁₈Ba₁₁ oxide", "nominal_atomic_percent": {"Al": 5.71, "Ba": 3.49, "O": 68.3, "Ta": 22.5}, "how_its_cells_were_made": "The learned potential PET-MAD-S 1.6 cooled 6 melts of about 99 atoms (starting temperature 4000 to 4500 K) at 89 to 99 K/ps, with its pressure corrected to DFT's, to 45% of their starting temperature, and then to 300 K in a few ps. VASP, in r²SCAN+rVV10 without spin, then relaxed each glass's atoms and volume at 0 K. Springs kept the hot anions from pairing. So fast a quench leaves more disorder than a real glass has, and the composition may really crystallise or unmix.", "cell": "Number 3 of 6. One cell's values scatter about the glass's.", "atoms_in_the_cell": {"Al": 6, "Ba": 3, "O": 67, "Ta": 22}, "structure": {"method": "A learned potential's quench, last relaxed in r²SCAN+rVV10 by our DFT code.", "cubic_cell_side_angstrom": 11.215, "positions_angstrom": {"Al": [[10.82, 0.49, 2.11], [5.54, 8.92, 0.28], [4.67, 3.05, 0.02], [3.23, 10.65, 1.39], [4.74, 4.56, 8.39], [1.91, 0.83, 4.02]], "Ba": [[3.54, 11.02, 8.75], [5.47, 1.18, 3.58], [8.98, 3.36, 0.64]], "O": [[6.39, 0.07, 8.97], [7.45, 2.15, 7.42], [1.62, 3.79, 6.43], [0.21, 6.32, 7.76], [0.8, 8.3, 11.15], [7.72, 8.38, 9.28], [7.51, 8.99, 6.5], [9.22, 0.44, 2.83], [0.51, 10.58, 9.11], [0.3, 1.33, 3.49], [4.12, 3.15, 1.69], [11.07, 0.93, 0.43], [4.78, 1.45, 10.58], [3.78, 3.96, 9.95], [4.64, 7.34, 4.56], [10.15, 8.06, 9.36], [5.3, 8.25, 2.07], [4.89, 10.54, 0.83], [6.7, 7.51, 0.21], [2.21, 8.33, 8.46], [10.89, 5.64, 4.96], [10.08, 1.45, 8.07], [7.07, 9.92, 0.03], [8.26, 8.55, 1.87], [9.63, 7.05, 0.51], [2.52, 6.28, 9.72], [8.44, 4.64, 5.67], [0.38, 5.75, 10.58], [5.42, 3.38, 5.18], [3.84, 5.81, 7.49], [6.21, 3.81, 11.11], [6.34, 4.48, 7.6], [3.01, 1.83, 5.02], [8.77, 6.71, 7.21], [9.04, 10.49, 8.25], [5.43, 10.09, 4.88], [8.08, 1.41, 10.38], [10.72, 5.17, 2.13], [2.99, 0.51, 2.7], [9.75, 9.96, 11.16], [2.05, 6.25, 1.94], [10.12, 4.0, 7.78], [1.1, 0.95, 7.0], [2.86, 9.04, 2.22], [5.32, 6.02, 9.51], [4.84, 8.39, 7.23], [1.12, 3.18, 9.05], [3.39, 4.74, 4.25], [1.89, 3.91, 0.68], [2.16, 7.65, 4.16], [9.51, 3.13, 3.16], [4.45, 5.81, 2.11], [1.4, 10.42, 4.66], [4.51, 8.55, 10.09], [0.56, 10.24, 1.91], [10.58, 9.07, 6.95], [4.07, 3.12, 7.47], [1.43, 3.65, 3.25], [7.36, 5.6, 1.64], [2.34, 10.76, 11.11], [8.25, 5.34, 10.08], [11.1, 7.88, 2.74], [7.1, 7.55, 4.25], [7.73, 1.96, 4.9], [9.93, 0.19, 5.69], [10.65, 2.86, 5.43], [6.78, 1.47, 1.41]], "Ta": [[0.74, 7.34, 9.27], [10.01, 5.47, 6.65], [0.45, 10.44, 10.98], [0.31, 2.71, 7.33], [7.05, 7.32, 2.4], [3.71, 7.35, 2.98], [2.99, 4.49, 2.37], [10.96, 4.15, 3.77], [8.62, 8.52, 11.0], [6.7, 5.61, 10.85], [8.82, 8.52, 7.77], [3.97, 7.36, 8.62], [9.45, 1.49, 4.38], [10.82, 10.93, 7.32], [1.9, 4.48, 10.18], [0.12, 6.77, 1.23], [1.25, 9.08, 3.38], [3.41, 3.49, 5.76], [5.88, 8.53, 5.57], [6.37, 0.52, 11.16], [7.02, 3.53, 6.18], [8.02, 0.87, 8.61]]}}, "density": {"method": "The volume that VASP's r²SCAN+rVV10 gave after the learned potential's quench.", "known_error": "It was 4% from the measured density (root mean square) in 45 oxide glasses and dense films.", "g_per_cm3": 6.62}, "thermal_conductivity": {"method": "Calculated by the harmonic theory of Allen and Feldman, in r²SCAN+rVV10 without spin, by our plane-wave PAW DFT code. That relaxed the cell's atoms again at its volume, to 0.003 eV/Å, and found its force constants by perturbation theory, at 500 eV and Γ. They were interpolated to 4×4×4 wavevectors, with the long-ranged forces of the Born charges. A mode's diffusivity sums its couplings to the others by the heat flux, and we gave that sum's delta function a Gaussian's standard deviation of 1.2 meV, which is four spacings of the lower half of the modes. The modes have Bose–Einstein statistics, and the structure is frozen at every temperature. Anharmonicity, the long free paths of sound waves, any electrons' heat and a film's interfaces are left out.", "known_error": "It usually reads low, and it failed its check on films. For about 55 bulk oxide glasses at room temperature, it gave a median 0.8 of the measured value, and 0.65 to 1.1 for eight in ten. About a quarter of those were measured as diffusivities, which we multiplied by our own heat capacities. For 19 oxide and nitride films the median was 0.8 too, but that range was 0.5 to 1.6, and it predicted the changes between one laboratory's films no better than assuming none. In–Zn and In–Ga–Zn oxides read 0.45 to 0.75, and no oxide of Hf or Zr could be checked. Other temperatures are nearly unchecked, and the cold values can be much lower still, as Si₃N₄'s was at 100 K.", "at_300_k_w_per_m_k": 0.587, "along_x_y_and_z_at_300_k_w_per_m_k": [0.586, 0.552, 0.624], "by_temperature_w_per_m_k": {"100 K": 0.309, "150 K": 0.411, "200 K": 0.487, "250 K": 0.544, "300 K": 0.587, "400 K": 0.645, "500 K": 0.679, "600 K": 0.7}}, "dielectric_response": {"method": "Perturbation theory in r²SCAN+rVV10 by our DFT code, on a shifted 2×2×2 mesh, with the ions' part from the harmonic modes at Γ. One soft mode can dominate that part in a cell.", "known_error": "These weren't themselves checked against measurements. In 356 oxide cells both constants were a median 2% above those of a method in VASP, whose static constant erred by about 25% against measured oxides. That one was 1.6 to 1.8 times too high for five of nine films with much La or Zr, and only 0.4 to 0.6 of the four highest measured constants, those of Nb₂O₅, SrTa₂O₆, LaLuO₃ and a bismuth borate.", "electronic_dielectric_constant": 3.76, "static_dielectric_constant": 16.2, "mean_born_charges_e": {"Al": 2.98, "Ba": 2.92, "O": -2.27, "Ta": 5.7}}, "run_times": ["r²SCAN+rVV10 relaxation, perturbation theory with a field and Allen–Feldman sums in our DFT code (98 atoms): 534 s on 16 vCPUs (AMD EPYC)."]}